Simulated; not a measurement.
{"formula": "TiGeO4", "space_group": "Cmmm", "property": "point defect", "of": {"defect": "N on O's site", "site": ["O", "4h", 0.2002, 0, 0.5]}, "method": {"name": "r²SCAN supercell at one k-point, searched from several starting structures in PBEsol, corrected for its size, and set against HSE06's band edges", "program": "VASP 6.6.1, with our DFT code for the band edges and the permittivity, and pydefect 0.10.1 for the correction", "known_error": "Twenty-four acceptors' levels were 0.26 eV from measured ones on average, and mostly too deep; formation energies were 0.5 eV off for Schottky and Frenkel pairs, nearly all in halides, and a like calculation of neutral oxygen vacancies was 0.8 eV off."}, "notes": ["Charges from +1 to −1 were calculated, in a supercell of 78 atoms whose images lie 9.5 Å apart. There, at one mean-value k-point, away from Γ, VASP relaxed nine defect structures with PBEsol, and then, with r²SCAN, the best at each charge that the defect held. A relaxation stops, often at its first step in the second functional, once it is predicted to gain under 4 meV more in the first or 8 meV in the second, and that gain is counted. One that runs out of steps may have up to 50 meV left. The size correction (after Kumagai and Oba) uses a static permittivity of 23 to 109 by axis. Of two sites it is on the one that is lowest at a charge of −1, by 0.05 eV in PBEsol. Its other charges were started only there, and on another site its levels may differ.", "N₂ and O₂ are taken as no richer than at 1000 K and 1 bar, and all else is at 0 K.", "The remaining notes are on the crystal's structure and ground state.", "The gap in r²SCAN is typically 20 to 30% too narrow, by our tests."], "caution": "Some of these results are doubtful; see the notes after them.", "structure": {"cell": {"a": 6.384, "b": 6.42, "c": 2.894}, "sites": [["Ti", "2a", 0, 0, 0], ["Ge", "2c", 0.5, 0, 0.5], ["O", "4h", 0.2002, 0, 0.5], ["O", "4i", 0, 0.3098, 0]], "relaxed_in": "r²SCAN", "starting_structure": "a calculated one, made by putting other elements into a structure from the Materials Project or the Crystallography Open Database and relaxing it with the learned potential PET-OMat"}, "values": {"host_band_gap_eV": 2.9, "stable_charges": [1, 0, -1], "transition_levels": [{"charges": "+1/0", "above_valence_band_eV": 0.32, "below_conduction_band_eV": 2.58}, {"charges": "0/-1", "above_valence_band_eV": 1.4, "below_conduction_band_eV": 1.49}], "formation_energy_with_fermi_level_at_valence_band_top_eV": {"+1": 2.77, "0": 3.09, "-1": 4.49}, "formation_energy_with_fermi_level_in_mid_gap_eV": 3.05, "growth_for_these_energies": {"favours_the_defect": "most", "chemical_potentials_from_elements_at_0_K_eV": {"N": -1.03, "O": -2.73}, "in_equilibrium_with": ["the phases into which the crystal would decompose, in its place", "elemental Ge", "N₂ gas at 1000 K and 1 bar", "solid GeO₂ from the Materials Project"]}, "unpaired_electrons": {"+1": 0, "0": 1, "-1": 0}, "capture_of_a_carrier": {"charge_before": 0, "captures": "electron", "zero_phonon_line_eV": 1.49, "relaxation_energy_eV": 1.16, "mean_phonon_energy_meV": 68, "huang_rhys_factor": 17.2, "classical_barrier_to_nonradiative_capture_eV": 0.02, "emission_peak_if_radiative_eV": null, "emission_width_at_300_K_eV": null}}, "ground_state": {"method": "r²SCAN", "program": "our DFT code", "energy_above_hull_meV_per_atom": 15, "magnetic_order": "none"}, "notes_on_the_results": {"notes": ["Aligned by the mean electrostatic potential, HSE06's valence-band top lies 0.77 eV below r²SCAN's, and its conduction-band bottom 0.44 eV above r²SCAN's, whose gap is 1.68 eV with the supercell's settings. Unless it is said below, a deep level stays put while those edges move, so its depth changes by that edge's shift.", "At a charge of −1, it has 2 Ti at 1.86 Å and 1 Ge at 1.89 Å, where O had 1 Ge at 1.91 Å and 2 Ti at 1.93 Å. At a charge of 0, with one unpaired electron and 67% of the atoms' spin on one N, it has 1 Ge at 1.92 Å and 2 Ti at 2.00 Å, where O had 1 Ge at 1.91 Å and 2 Ti at 1.93 Å. At a charge of +1, it has 1 Ge at 1.92 Å and 2 Ti at 1.99 Å, where O had 1 Ge at 1.91 Å and 2 Ti at 1.93 Å.", "These energies put the crystal 15 meV per atom above its competing phases of other formulas, which is within the functional's error, so it is taken as level with them, which narrows the chemical potentials' range or fixes them.", "At a charge of 0 the defect can capture an electron from the conduction-band bottom, which frees 1.49 eV. The atoms then move, by 1.6 amu^½ Å in mass-weighted distance, and give 1.16 eV to phonons, so the emission peaks at 0.33 eV. Of that relaxation, 0.34 eV is the correction for the cell's size, mostly for the ions' polarisation beyond it. The motion and its forces are only those within the cell. By the forces that set off that motion, the phonons' mean energy is 68 meV, and so the Huang–Rhys factor is 17. That makes the band 0.66 eV wide at half its height in the cold, and 0.71 eV at 300 K. The two states' parabolas cross 0.02 eV up, which is the classical barrier to capture without light. Any error in HSE06's gap passes into these energies. Stiff modes rule the phonons' mean energy, so the Huang–Rhys factor is a lower bound. By these energies so much of what the capture frees goes to phonons that it would hardly give light, so its peak and width are only for information. In our tests in GaN, this method's emission peaks were 0.15 to 0.9 eV too low.", "The level (+1/0) lies inside r²SCAN's own valence band, and would leave the gap if it moved with that edge to HSE06's. Only the nearest neighbours are listed, so longer bonds may be left out. In such a compound of Ti, HSE06's gap may be too wide as well as too narrow, and the levels' depths err with it. The edges' error also passes into the formation energies of charged states, and of those with a shallow or localised carrier."]}, "run_times": {"this_property": ["Our DFT code, r²SCAN single point (6 atoms, 144 k-points): 5 s on 4 vCPUs (Intel Xeon 6975P-C).", "Our DFT code, HSE06 single point with band energies (6 atoms, 200 k-points, bands at 1 k-point): 20 s on 16 vCPUs (Intel Xeon).", "Our DFT code, r²SCAN single point with band energies (6 atoms, 432 k-points, bands at 4 k-points): 5 s on 4 vCPUs (AMD EPYC 9R45).", "Our DFT code, r²SCAN DFPT Γ-point phonons, permittivity and Born charges with their ground state (6 atoms, 252 k-points, further k-points of its own for the field's response): 43 s on 4 vCPUs (Intel Xeon 6975P-C).", "Our DFT code, r²SCAN DFPT Γ-point phonons with their ground state (6 atoms, 1,000 k-points): 91 s on 4 vCPUs (Intel Xeon Platinum 8488C).", "pydefect, finite-size charge corrections, 18 runs: 2 to 4 s each on 4 vCPUs, summing to 50 s.", "Its runs, timed or not, include those on the perfect crystal, and any on an element, but not those behind its hull of competing phases."]}}